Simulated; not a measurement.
{"material": "amorphous Ge₀.₇Si₀.₃O₂ on 4H-SiC", "family": "amorphous insulators on GaN and silicon carbide", "design": {"channel": "4H-SiC", "host": "Ge", "guest": "Si", "share": 0.3, "nitrogen": 0}, "what": "one periodic stack of amorphous Ge₀.₇Si₀.₃O₂ and 4H-SiC(0001), with two interfaces", "formula": "C120Ge25H24O84Si131", "method": "Quenched from the melt with the learned potential PET-MAD, and partly relaxed in r²SCAN with the channel's inner planes held. The barriers use this stack's line-up, HSE06 edges for the channel, and dielectric-dependent PBE0 edges for the vibrating glass. The channel is two mirrored halves, whose backs are capped with hydrogen and face each other across a gap.", "check_against_measurements": {"summary": "Barriers for holes were compared with 18 photoemission values from three groups, mostly of simple oxides on GaN. A change of insulator within one group's values was 0.63 eV off, against 1.03 eV for predicting no change, but among the metal oxides alone it was hardly better than predicting no change. Barriers for electrons failed the same check (1.6 eV off, no better than no change), and oxynitrides, the interface's own dipole and the other properties are unchecked.", "properties": {"barrier for holes": {"bar": "missed, with an error in a change of 0.63 eV, where 0.5 was allowed and predicting no change gives 1.03", "least_change_taken_as_resolved": "0.65 eV"}}, "failed": {"barrier for electrons": "an error in a change of 1.63 eV, against a bar of 0.50 and 1.60 for predicting no change"}}, "known_limit": "Against 12 measured cases on GaN and SiC, ten of this method's conduction edges were within about 0.8 eV, as often high as low. MgO's was about 3 eV too low, and that of an oxide of Al and Ti 1.5 eV too high. So a change in the barrier for electrons between insulators was no better than predicting none.", "caveats": ["By our own rule, a cell is partly crystallised if its cations' strongest Bragg peak is over half a perfect crystal's. Glassy ones have 0.15 to 0.4 of it, and some lie between.", "The hybrid's gaps of these glasses can miss those of real films by about 2 eV either way. Silica's is 9.9 eV against a measured 8.9 (Afanas'ev and Stesmans, 2000), and MgO's barriers on GaN are 2.3 eV for holes and 0.1 for electrons, against a measured 1.2 and 2.8 (Supardan and colleagues, 2019)."], "quench_ps": 13.8, "partly_crystallised": false, "strongest_bragg_peak_of_the_cations": 0.249, "barriers_ev": {"electrons": 0.728, "holes": 3.583}, "r2scan_gap_at_one_k_point_ev": 2.625, "largest_force_left_ev_angstrom": 0.043, "structure_from_learned_potential": {"lattice_angstrom": [[9.228, 5.328, 0.0], [-9.228, 5.328, 0.0], [0.0, 0.0, 47.096]], "sites_fractional": [["Si", 0.0068, 0.5085, 0.5831], ["Si", 0.1644, 0.8377, 0.5818], ["Si", 0.0011, 0.0032, 0.5804], ["Si", 0.1628, 0.3325, 0.5826], ["Si", 0.3348, 0.6696, 0.5811], ["Si", 0.3357, 0.1705, 0.5821], ["Si", 0.5013, 0.4988, 0.5829], ["Si", 0.6651, 0.8339, 0.5811], ["Si", 0.4984, 0.9972, 0.5805], ["Si", 0.6662, 0.3312, 0.5815], ["Si", 0.8383, 0.6756, 0.5839], ["Si", 0.8301, 0.1685, 0.5822], ["C", 0.1695, 0.6723, 0.5685], ["C", 0.3329, 0.0023, 0.569], ["C", 0.1685, 0.17, 0.5685], ["C", 0.3331, 0.5, 0.5697], ["C", 0.4996, 0.8327, 0.5669], ["C", 0.5017, 0.3348, 0.5683], ["C", 0.668, 0.6669, 0.5697], ["C", 0.8331, 0.0029, 0.5688], ["C", 0.6649, 0.1658, 0.5677], ["C", 0.8354, 0.5041, 0.5707], ["C", 0.9998, 0.8357, 0.5673], ["C", 0.9988, 0.3367, 0.5693], ["Si", 0.167, 0.6677, 0.5285], ["Si", 0.3329, 0.0004, 0.5286], ["Si", 0.1672, 0.1674, 0.5285], ["Si", 0.3333, 0.4998, 0.5289], ["Si", 0.4998, 0.833, 0.5277], ["Si", 0.5002, 0.3336, 0.5284], ["Si", 0.6671, 0.6664, 0.529], ["Si", 0.8331, 0.0006, 0.5285], ["Si", 0.6664, 0.1664, 0.5281], ["Si", 0.8339, 0.5012, 0.5293], ["Si", 0.9996, 0.8332, 0.5281], ["Si", 0.9997, 0.334, 0.5289], ["C", 0.1667, 0.5, 0.5152], ["C", 0.3333, 0.8333, 0.5152], ["C", 0.1667, 1.0, 0.5152], ["C", 0.3333, 0.3333, 0.5152], ["C", 0.5, 0.6667, 0.5152], ["C", 0.5, 0.1667, 0.5152], ["C", 0.6667, 0.5, 0.5152], ["C", 0.8333, 0.8333, 0.5152], ["C", 0.6667, 1.0, 0.5152], ["C", 0.8333, 0.3333, 0.5152], ["C", 0.0, 0.6667, 0.5152], ["C", 0.0, 0.1667, 0.5152], ["Si", 0.1667, 0.5, 0.475], ["Si", 0.3333, 0.8333, 0.475], ["Si", 0.1667, 1.0, 0.475], ["Si", 0.3333, 0.3333, 0.475], ["Si", 0.5, 0.6667, 0.475], ["Si", 0.5, 0.1667, 0.475], ["Si", 0.6667, 0.5, 0.475], ["Si", 0.8333, 0.8333, 0.475], ["Si", 0.6667, 1.0, 0.475], ["Si", 0.8333, 0.3333, 0.475], ["Si", 0.0, 0.6667, 0.475], ["Si", 0.0, 0.1667, 0.475], ["C", 0.1667, 0.6667, 0.4616], ["C", 0.3333, 0.0, 0.4616], ["C", 0.1667, 0.1667, 0.4616], ["C", 0.3333, 0.5, 0.4616], ["C", 0.5, 0.8333, 0.4616], ["C", 0.5, 0.3333, 0.4616], ["C", 0.6667, 0.6667, 0.4616], ["C", 0.8333, 0.0, 0.4616], ["C", 0.6667, 0.1667, 0.4616], ["C", 0.8333, 0.5, 0.4616], ["C", 0.0, 0.8333, 0.4616], ["C", 0.0, 0.3333, 0.4616], ["Si", 0.1667, 0.6667, 0.4215], ["Si", 0.3333, 0.0, 0.4215], ["Si", 0.1667, 0.1667, 0.4215], ["Si", 0.3333, 0.5, 0.4215], ["Si", 0.5, 0.8333, 0.4215], ["Si", 0.5, 0.3333, 0.4215], ["Si", 0.6667, 0.6667, 0.4215], ["Si", 0.8333, 0.0, 0.4215], ["Si", 0.6667, 0.1667, 0.4215], ["Si", 0.8333, 0.5, 0.4215], ["Si", 0.0, 0.8333, 0.4215], ["Si", 0.0, 0.3333, 0.4215], ["C", 1.0, 0.5, 0.4082], ["C", 0.1667, 0.8333, 0.4082], ["C", 0.0, 0.0, 0.4082], ["C", 0.1667, 0.3333, 0.4082], ["C", 0.3333, 0.6667, 0.4082], ["C", 0.3333, 0.1667, 0.4082], ["C", 0.5, 0.5, 0.4082], ["C", 0.6667, 0.8333, 0.4082], ["C", 0.5, 1.0, 0.4082], ["C", 0.6667, 0.3333, 0.4082], ["C", 0.8333, 0.6667, 0.4082], ["C", 0.8333, 0.1667, 0.4082], ["Si", 1.0, 0.5, 0.368], ["Si", 0.1667, 0.8333, 0.368], ["Si", 0.0, 0.0, 0.368], ["Si", 0.1667, 0.3333, 0.368], ["Si", 0.3333, 0.6667, 0.368], ["Si", 0.3333, 0.1667, 0.368], ["Si", 0.5, 0.5, 0.368], ["Si", 0.6667, 0.8333, 0.368], ["Si", 0.5, 1.0, 0.368], ["Si", 0.6667, 0.3333, 0.368], ["Si", 0.8333, 0.6667, 0.368], ["Si", 0.8333, 0.1667, 0.368], ["C", 0.1667, 0.6667, 0.3546], ["C", 0.3333, 0.0, 0.3546], ["C", 0.1667, 0.1667, 0.3546], ["C", 0.3333, 0.5, 0.3546], ["C", 0.5, 0.8333, 0.3546], ["C", 0.5, 0.3333, 0.3546], ["C", 0.6667, 0.6667, 0.3546], ["C", 0.8333, 0.0, 0.3546], ["C", 0.6667, 0.1667, 0.3546], ["C", 0.8333, 0.5, 0.3546], ["C", 0.0, 0.8333, 0.3546], ["C", 0.0, 0.3333, 0.3546], ["H", 0.1667, 0.6667, 0.3319], ["H", 0.3333, 0.0, 0.3319], ["H", 0.1667, 0.1667, 0.3319], ["H", 0.3333, 0.5, 0.3319], ["H", 0.5, 0.8333, 0.3319], ["H", 0.5, 0.3333, 0.3319], ["H", 0.6667, 0.6667, 0.3319], ["H", 0.8333, 0.0, 0.3319], ["H", 0.6667, 0.1667, 0.3319], ["H", 0.8333, 0.5, 0.3319], ["H", 0.0, 0.8333, 0.3319], ["H", 0.0, 0.3333, 0.3319], ["Si", 0.0049, 0.5069, 0.9993], ["Si", 0.1728, 0.8383, 0.0014], ["Si", 0.0046, 0.0062, 0.0003], ["Si", 0.1668, 0.3337, 0.0013], ["Si", 0.3375, 0.6639, 0.9983], ["Si", 0.3338, 0.1712, 0.0], ["Si", 0.5029, 0.5014, 0.0008], ["Si", 0.6715, 0.8402, 0.9974], ["Si", 0.5031, 0.0059, 0.0007], ["Si", 0.6694, 0.3383, 0.0029], ["Si", 0.8444, 0.6726, 0.998], ["Si", 0.8301, 0.1719, 0.9988], ["C", 0.1732, 0.6692, 0.0131], ["C", 0.3365, 0.0054, 0.0133], ["C", 0.1688, 0.1697, 0.0146], ["C", 0.3353, 0.5008, 0.0137], ["C", 0.502, 0.8348, 0.0115], ["C", 0.5007, 0.3355, 0.0141], ["C", 0.6738, 0.6724, 0.011], ["C", 0.8352, 0.0056, 0.0119], ["C", 0.6682, 0.1696, 0.0152], ["C", 0.8386, 0.5062, 0.0134], ["C", 0.0039, 0.8382, 0.0133], ["C", 0.9996, 0.3369, 0.0121], ["Si", 0.1681, 0.6667, 0.0533], ["Si", 0.3338, 0.0011, 0.0535], ["Si", 0.1671, 0.167, 0.054], ["Si", 0.3335, 0.5003, 0.0535], ["Si", 0.5003, 0.8332, 0.0527], ["Si", 0.4994, 0.3334, 0.0539], ["Si", 0.6688, 0.6684, 0.0525], ["Si", 0.8332, 0.0009, 0.0528], ["Si", 0.6671, 0.1668, 0.0542], ["Si", 0.8348, 0.5018, 0.0534], ["Si", 0.0001, 0.8339, 0.0533], ["Si", 0.9993, 0.3339, 0.053], ["C", 0.1667, 0.5, 0.0667], ["C", 0.3333, 0.8333, 0.0667], ["C", 0.1667, 1.0, 0.0667], ["C", 0.3333, 0.3333, 0.0667], ["C", 0.5, 0.6667, 0.0667], ["C", 0.5, 0.1667, 0.0667], ["C", 0.6667, 0.5, 0.0667], ["C", 0.8333, 0.8333, 0.0667], ["C", 0.6667, 1.0, 0.0667], ["C", 0.8333, 0.3333, 0.0667], ["C", 0.0, 0.6667, 0.0667], ["C", 0.0, 0.1667, 0.0667], ["Si", 0.1667, 0.5, 0.1069], ["Si", 0.3333, 0.8333, 0.1069], ["Si", 0.1667, 1.0, 0.1069], ["Si", 0.3333, 0.3333, 0.1069], ["Si", 0.5, 0.6667, 0.1069], ["Si", 0.5, 0.1667, 0.1069], ["Si", 0.6667, 0.5, 0.1069], ["Si", 0.8333, 0.8333, 0.1069], ["Si", 0.6667, 1.0, 0.1069], ["Si", 0.8333, 0.3333, 0.1069], ["Si", 0.0, 0.6667, 0.1069], ["Si", 0.0, 0.1667, 0.1069], ["C", 0.1667, 0.6667, 0.1203], ["C", 0.3333, 0.0, 0.1203], ["C", 0.1667, 0.1667, 0.1203], ["C", 0.3333, 0.5, 0.1203], ["C", 0.5, 0.8333, 0.1203], ["C", 0.5, 0.3333, 0.1203], ["C", 0.6667, 0.6667, 0.1203], ["C", 0.8333, 0.0, 0.1203], ["C", 0.6667, 0.1667, 0.1203], ["C", 0.8333, 0.5, 0.1203], ["C", 0.0, 0.8333, 0.1203], ["C", 0.0, 0.3333, 0.1203], ["Si", 0.1667, 0.6667, 0.1604], ["Si", 0.3333, 0.0, 0.1604], ["Si", 0.1667, 0.1667, 0.1604], ["Si", 0.3333, 0.5, 0.1604], ["Si", 0.5, 0.8333, 0.1604], ["Si", 0.5, 0.3333, 0.1604], ["Si", 0.6667, 0.6667, 0.1604], ["Si", 0.8333, 0.0, 0.1604], ["Si", 0.6667, 0.1667, 0.1604], ["Si", 0.8333, 0.5, 0.1604], ["Si", 0.0, 0.8333, 0.1604], ["Si", 0.0, 0.3333, 0.1604], ["C", 1.0, 0.5, 0.1736], ["C", 0.1667, 0.8333, 0.1736], ["C", 0.0, 0.0, 0.1736], ["C", 0.1667, 0.3333, 0.1736], ["C", 0.3333, 0.6667, 0.1736], ["C", 0.3333, 0.1667, 0.1736], ["C", 0.5, 0.5, 0.1736], ["C", 0.6667, 0.8333, 0.1736], ["C", 0.5, 1.0, 0.1736], ["C", 0.6667, 0.3333, 0.1736], ["C", 0.8333, 0.6667, 0.1736], ["C", 0.8333, 0.1667, 0.1736], ["Si", 1.0, 0.5, 0.2138], ["Si", 0.1667, 0.8333, 0.2138], ["Si", 0.0, 0.0, 0.2138], ["Si", 0.1667, 0.3333, 0.2138], ["Si", 0.3333, 0.6667, 0.2138], ["Si", 0.3333, 0.1667, 0.2138], ["Si", 0.5, 0.5, 0.2138], ["Si", 0.6667, 0.8333, 0.2138], ["Si", 0.5, 1.0, 0.2138], ["Si", 0.6667, 0.3333, 0.2138], ["Si", 0.8333, 0.6667, 0.2138], ["Si", 0.8333, 0.1667, 0.2138], ["C", 0.1667, 0.6667, 0.2272], ["C", 0.3333, 0.0, 0.2272], ["C", 0.1667, 0.1667, 0.2272], ["C", 0.3333, 0.5, 0.2272], ["C", 0.5, 0.8333, 0.2272], ["C", 0.5, 0.3333, 0.2272], ["C", 0.6667, 0.6667, 0.2272], ["C", 0.8333, 0.0, 0.2272], ["C", 0.6667, 0.1667, 0.2272], ["C", 0.8333, 0.5, 0.2272], ["C", 0.0, 0.8333, 0.2272], ["C", 0.0, 0.3333, 0.2272], ["H", 0.1667, 0.6667, 0.25], ["H", 0.3333, 0.0, 0.25], ["H", 0.1667, 0.1667, 0.25], ["H", 0.3333, 0.5, 0.25], ["H", 0.5, 0.8333, 0.25], ["H", 0.5, 0.3333, 0.25], ["H", 0.6667, 0.6667, 0.25], ["H", 0.8333, 0.0, 0.25], ["H", 0.6667, 0.1667, 0.25], ["H", 0.8333, 0.5, 0.25], ["H", 0.0, 0.8333, 0.25], ["H", 0.0, 0.3333, 0.25], ["O", 0.7239, 0.0228, 0.8441], ["O", 0.6001, 0.0986, 0.6622], ["O", 0.5489, 0.8344, 0.6666], ["Si", 0.667, 0.4962, 0.7835], ["Ge", 0.9124, 0.9203, 0.7923], ["Si", 0.3918, 0.6472, 0.8676], ["O", 0.4447, 0.3752, 0.7207], ["O", 0.8973, 0.8848, 0.7135], ["Ge", 0.7978, 0.9625, 0.7288], ["O", 0.03, 0.5316, 0.6173], ["O", 0.2112, 0.8315, 0.8642], ["O", 0.6842, 0.3896, 0.7609], ["Ge", 0.1525, 0.3365, 0.6538], ["Ge", 0.6546, 0.8525, 0.8288], ["O", 0.5996, 0.1282, 0.873], ["O", 0.3444, 0.6433, 0.963], ["O", 0.4385, 0.9377, 0.703], ["Si", 0.2731, 0.277, 0.7296], ["O", 0.7861, 0.8109, 0.819], ["O", 0.3195, 0.1737, 0.965], ["O", 0.8798, 0.143, 0.8877], ["O", 0.0115, 0.9744, 0.8629], ["O", 0.1617, 0.8615, 0.7092], ["O", 0.6757, 0.8537, 0.9627], ["Ge", 0.7214, 0.2264, 0.6391], ["O", 0.853, 0.3535, 0.6604], ["O", 0.0867, 0.7126, 0.9182], ["Ge", 0.1695, 0.1774, 0.9497], ["Ge", 0.3242, 0.3305, 0.8873], ["Ge", 0.5697, 0.3515, 0.7014], ["O", 0.6543, 0.3114, 0.6161], ["O", 0.0057, 0.9957, 0.6149], ["O", 0.6337, 0.6133, 0.7689], ["O", 0.8252, 0.5758, 0.7987], ["O", 0.1617, 0.3229, 0.9665], ["O", 0.7998, 0.1791, 0.964], ["Ge", 0.1215, 0.1136, 0.8386], ["Ge", 0.4996, 0.832, 0.6318], ["Ge", 0.431, 0.3291, 0.6397], ["O", 0.3113, 0.3851, 0.9228], ["O", 0.6201, 0.2087, 0.9221], ["O", 0.0188, 0.024, 0.9657], ["Ge", 0.3695, 0.2346, 0.792], ["O", 0.7473, 0.4979, 0.7024], ["Ge", 0.6806, 0.8436, 0.9254], ["O", 0.3322, 0.695, 0.896], ["O", 0.4316, 0.2465, 0.8884], ["O", 0.5261, 0.3931, 0.8035], ["O", 0.0167, 0.5354, 0.9645], ["O", 0.8518, 0.8866, 0.9132], ["O", 0.3647, 0.6077, 0.763], ["O", 0.0407, 0.9133, 0.663], ["O", 0.3412, 0.6825, 0.6165], ["Si", 0.0103, 0.862, 0.6308], ["O", 0.2412, 0.6702, 0.714], ["O", 0.1959, 0.1259, 0.7119], ["O", 0.5583, 0.7555, 0.8581], ["Ge", 0.8838, 0.4695, 0.6888], ["O", 0.6296, 0.9469, 0.9042], ["O", 0.0049, 0.6298, 0.6718], ["O", 0.284, 0.1435, 0.8231], ["O", 0.1841, 0.5064, 0.6632], ["O", 0.2727, 0.7903, 0.6614], ["Si", 0.6532, 0.1853, 0.9539], ["O", 0.0124, 0.2147, 0.6759], ["Ge", 0.595, 0.2055, 0.7542], ["Si", 0.2533, 0.7807, 0.8351], ["Si", 0.4962, 0.1407, 0.8976], ["Ge", 0.0694, 0.9509, 0.6997], ["O", 0.8166, 0.1686, 0.6168], ["O", 0.3963, 0.4999, 0.8712], ["O", 0.3437, 0.1781, 0.6169], ["O", 0.5511, 0.8268, 0.7962], ["O", 0.9449, 0.3977, 0.7153], ["Si", 0.5843, 0.979, 0.6854], ["Si", 0.0352, 0.6872, 0.9513], ["O", 0.5505, 0.6636, 0.9188], ["O", 0.6465, 0.8275, 0.6154], ["O", 0.5761, 0.2047, 0.7178], ["O", 0.1324, 0.1306, 0.9136], ["O", 0.1477, 0.3193, 0.6168], ["Ge", 0.1309, 0.6212, 0.6482], ["O", 0.1948, 0.3701, 0.7223], ["O", 0.5026, 0.4847, 0.6177], ["O", 0.1739, 0.2535, 0.8637], ["O", 0.9406, 0.1435, 0.7369], ["O", 0.5185, 0.0337, 0.9663], ["O", 0.4339, 0.1247, 0.7765], ["O", 0.2945, 0.6552, 0.8418], ["O", 0.5462, 0.3208, 0.6648], ["Ge", 0.2499, 0.6715, 0.7508], ["O", 0.4994, 0.4934, 0.9664], ["O", 0.2723, 0.2547, 0.7645], ["O", 0.143, 0.8414, 0.6166], ["O", 0.0242, 0.8551, 0.7798], ["O", 0.8845, 0.681, 0.9632], ["Ge", 0.9688, 0.0413, 0.8935], ["O", 0.6671, 0.3296, 0.9686], ["Si", 0.2733, 0.8149, 0.6963], ["Ge", 0.47, 0.9515, 0.7872], ["Ge", 0.0113, 0.2777, 0.7111], ["O", 0.4958, 0.9802, 0.615], ["O", 0.3652, 0.9853, 0.9093], ["Ge", 0.5579, 0.722, 0.763], ["O", 0.1101, 0.7097, 0.8166], ["O", 0.3057, 0.3283, 0.6632], ["O", 0.1693, 0.8277, 0.9668], ["O", 0.3938, 0.9248, 0.8213], ["O", 0.6368, 0.0809, 0.7703], ["O", 0.7338, 0.0409, 0.7023], ["O", 0.8654, 0.7122, 0.6186], ["Ge", 0.2508, 0.8056, 0.8988], ["Ge", 0.414, 0.5499, 0.9423], ["O", 0.0682, 0.6042, 0.7626], ["Si", 0.7073, 0.0607, 0.8774], ["Ge", 0.005, 0.6835, 0.7871], ["O", 0.7941, 0.9149, 0.7669], ["O", 0.336, 0.8521, 0.7629], ["O", 0.6063, 0.813, 0.731], ["O", 0.0157, 0.0916, 0.8086]]}, "structure_after_r2scan": {"lattice_angstrom": [[9.228, 5.328, 0.0], [-9.228, 5.328, 0.0], [0.0, 0.0, 47.096]], "sites_fractional": [["Si", 0.0035, 0.5044, 0.5833], ["Si", 0.1629, 0.8343, 0.5816], ["Si", 0.9994, 0.9996, 0.5806], ["Si", 0.1597, 0.3278, 0.5826], ["Si", 0.3324, 0.665, 0.5809], ["Si", 0.3331, 0.1663, 0.5818], ["Si", 0.4985, 0.4944, 0.5831], ["Si", 0.6651, 0.8308, 0.5808], ["Si", 0.4975, 0.9944, 0.5803], ["Si", 0.6632, 0.3266, 0.5818], ["Si", 0.8359, 0.671, 0.5834], ["Si", 0.8278, 0.1642, 0.5822], ["C", 0.167, 0.6684, 0.5688], ["C", 0.3318, 0.999, 0.569], ["C", 0.1663, 0.1664, 0.5685], ["C", 0.3306, 0.4957, 0.5699], ["C", 0.4984, 0.8296, 0.567], ["C", 0.4999, 0.3315, 0.5684], ["C", 0.6656, 0.663, 0.5697], ["C", 0.8323, 1.0, 0.5687], ["C", 0.6635, 0.1629, 0.5677], ["C", 0.8325, 0.4997, 0.5709], ["C", 0.9982, 0.8327, 0.5672], ["C", 0.9966, 0.3334, 0.5696], ["Si", 0.1665, 0.667, 0.5286], ["Si", 0.3328, 0.9998, 0.5285], ["Si", 0.1668, 0.1668, 0.5285], ["Si", 0.3328, 0.4988, 0.529], ["Si", 0.4996, 0.8326, 0.5278], ["Si", 0.5, 0.3331, 0.5285], ["Si", 0.6666, 0.6655, 0.529], ["Si", 0.8332, 0.0002, 0.5285], ["Si", 0.6662, 0.166, 0.5281], ["Si", 0.8332, 0.5002, 0.5294], ["Si", 0.9995, 0.8329, 0.528], ["Si", 0.9992, 0.3335, 0.529], ["C", 0.1667, 0.5, 0.5152], ["C", 0.3333, 0.8333, 0.5152], ["C", 0.1667, 1.0, 0.5152], ["C", 0.3333, 0.3333, 0.5152], ["C", 0.5, 0.6667, 0.5152], ["C", 0.5, 0.1667, 0.5152], ["C", 0.6667, 0.5, 0.5152], ["C", 0.8333, 0.8333, 0.5152], ["C", 0.6667, 1.0, 0.5152], ["C", 0.8333, 0.3333, 0.5152], ["C", 0.0, 0.6667, 0.5152], ["C", 0.0, 0.1667, 0.5152], ["Si", 0.1667, 0.5, 0.475], ["Si", 0.3333, 0.8333, 0.475], ["Si", 0.1667, 1.0, 0.475], ["Si", 0.3333, 0.3333, 0.475], ["Si", 0.5, 0.6667, 0.475], ["Si", 0.5, 0.1667, 0.475], ["Si", 0.6667, 0.5, 0.475], ["Si", 0.8333, 0.8333, 0.475], ["Si", 0.6667, 1.0, 0.475], ["Si", 0.8333, 0.3333, 0.475], ["Si", 0.0, 0.6667, 0.475], ["Si", 0.0, 0.1667, 0.475], ["C", 0.1667, 0.6667, 0.4616], ["C", 0.3333, 0.0, 0.4616], ["C", 0.1667, 0.1667, 0.4616], ["C", 0.3333, 0.5, 0.4616], ["C", 0.5, 0.8333, 0.4616], ["C", 0.5, 0.3333, 0.4616], ["C", 0.6667, 0.6667, 0.4616], ["C", 0.8333, 0.0, 0.4616], ["C", 0.6667, 0.1667, 0.4616], ["C", 0.8333, 0.5, 0.4616], ["C", 0.0, 0.8333, 0.4616], ["C", 0.0, 0.3333, 0.4616], ["Si", 0.1667, 0.6667, 0.4215], ["Si", 0.3333, 0.0, 0.4215], ["Si", 0.1667, 0.1667, 0.4215], ["Si", 0.3333, 0.5, 0.4215], ["Si", 0.5, 0.8333, 0.4215], ["Si", 0.5, 0.3333, 0.4215], ["Si", 0.6667, 0.6667, 0.4215], ["Si", 0.8333, 0.0, 0.4215], ["Si", 0.6667, 0.1667, 0.4215], ["Si", 0.8333, 0.5, 0.4215], ["Si", 0.0, 0.8333, 0.4215], ["Si", 0.0, 0.3333, 0.4215], ["C", 1.0, 0.5, 0.4082], ["C", 0.1667, 0.8333, 0.4082], ["C", 0.0, 0.0, 0.4082], ["C", 0.1667, 0.3333, 0.4082], ["C", 0.3333, 0.6667, 0.4082], ["C", 0.3333, 0.1667, 0.4082], ["C", 0.5, 0.5, 0.4082], ["C", 0.6667, 0.8333, 0.4082], ["C", 0.5, 1.0, 0.4082], ["C", 0.6667, 0.3333, 0.4082], ["C", 0.8333, 0.6667, 0.4082], ["C", 0.8333, 0.1667, 0.4082], ["Si", 1.0, 0.5, 0.368], ["Si", 0.1667, 0.8333, 0.368], ["Si", 0.0, 0.0, 0.368], ["Si", 0.1667, 0.3333, 0.368], ["Si", 0.3333, 0.6667, 0.368], ["Si", 0.3333, 0.1667, 0.368], ["Si", 0.5, 0.5, 0.368], ["Si", 0.6667, 0.8333, 0.368], ["Si", 0.5, 1.0, 0.368], ["Si", 0.6667, 0.3333, 0.368], ["Si", 0.8333, 0.6667, 0.368], ["Si", 0.8333, 0.1667, 0.368], ["C", 0.1667, 0.6667, 0.3546], ["C", 0.3333, 0.0, 0.3546], ["C", 0.1667, 0.1667, 0.3546], ["C", 0.3333, 0.5, 0.3546], ["C", 0.5, 0.8333, 0.3546], ["C", 0.5, 0.3333, 0.3546], ["C", 0.6667, 0.6667, 0.3546], ["C", 0.8333, 0.0, 0.3546], ["C", 0.6667, 0.1667, 0.3546], ["C", 0.8333, 0.5, 0.3546], ["C", 0.0, 0.8333, 0.3546], ["C", 0.0, 0.3333, 0.3546], ["H", 0.1667, 0.6667, 0.3319], ["H", 0.3333, 0.0, 0.3319], ["H", 0.1667, 0.1667, 0.3319], ["H", 0.3333, 0.5, 0.3319], ["H", 0.5, 0.8333, 0.3319], ["H", 0.5, 0.3333, 0.3319], ["H", 0.6667, 0.6667, 0.3319], ["H", 0.8333, 0.0, 0.3319], ["H", 0.6667, 0.1667, 0.3319], ["H", 0.8333, 0.5, 0.3319], ["H", 0.0, 0.8333, 0.3319], ["H", 0.0, 0.3333, 0.3319], ["Si", 0.0025, 0.5039, 0.9997], ["Si", 0.1703, 0.8354, 0.001], ["Si", 0.0039, 0.0057, 0.9995], ["Si", 0.1657, 0.3328, 0.0017], ["Si", 0.3354, 0.6609, 0.9985], ["Si", 0.3324, 0.1685, 0.0001], ["Si", 0.5016, 0.4985, 0.0014], ["Si", 0.6689, 0.8364, 0.9978], ["Si", 0.5011, 0.0029, 0.0008], ["Si", 0.6676, 0.3355, 0.0024], ["Si", 0.8415, 0.6698, 0.9983], ["Si", 0.8286, 0.1691, 0.9988], ["C", 0.1715, 0.6672, 0.0131], ["C", 0.3346, 0.0023, 0.0132], ["C", 0.1676, 0.1682, 0.0145], ["C", 0.3342, 0.499, 0.014], ["C", 0.5003, 0.8325, 0.0116], ["C", 0.4999, 0.3328, 0.0141], ["C", 0.6718, 0.67, 0.0114], ["C", 0.8338, 0.0029, 0.0116], ["C", 0.6669, 0.1675, 0.015], ["C", 0.8359, 0.5032, 0.0134], ["C", 0.0025, 0.8372, 0.013], ["C", 0.9981, 0.3346, 0.0122], ["Si", 0.168, 0.6664, 0.0532], ["Si", 0.3334, 0.0005, 0.0535], ["Si", 0.1669, 0.1666, 0.0539], ["Si", 0.3332, 0.4999, 0.0537], ["Si", 0.4998, 0.8327, 0.0527], ["Si", 0.4993, 0.3326, 0.0539], ["Si", 0.6685, 0.6679, 0.0527], ["Si", 0.8331, 0.0005, 0.0526], ["Si", 0.6669, 0.1665, 0.0541], ["Si", 0.834, 0.501, 0.0534], ["Si", 0.9999, 0.834, 0.0532], ["Si", 0.9988, 0.3334, 0.0531], ["C", 0.1667, 0.5, 0.0667], ["C", 0.3333, 0.8333, 0.0667], ["C", 0.1667, 1.0, 0.0667], ["C", 0.3333, 0.3333, 0.0667], ["C", 0.5, 0.6667, 0.0667], ["C", 0.5, 0.1667, 0.0667], ["C", 0.6667, 0.5, 0.0667], ["C", 0.8333, 0.8333, 0.0667], ["C", 0.6667, 1.0, 0.0667], ["C", 0.8333, 0.3333, 0.0667], ["C", 0.0, 0.6667, 0.0667], ["C", 0.0, 0.1667, 0.0667], ["Si", 0.1667, 0.5, 0.1069], ["Si", 0.3333, 0.8333, 0.1069], ["Si", 0.1667, 1.0, 0.1069], ["Si", 0.3333, 0.3333, 0.1069], ["Si", 0.5, 0.6667, 0.1069], ["Si", 0.5, 0.1667, 0.1069], ["Si", 0.6667, 0.5, 0.1069], ["Si", 0.8333, 0.8333, 0.1069], ["Si", 0.6667, 1.0, 0.1069], ["Si", 0.8333, 0.3333, 0.1069], ["Si", 0.0, 0.6667, 0.1069], ["Si", 0.0, 0.1667, 0.1069], ["C", 0.1667, 0.6667, 0.1203], ["C", 0.3333, 0.0, 0.1203], ["C", 0.1667, 0.1667, 0.1203], ["C", 0.3333, 0.5, 0.1203], ["C", 0.5, 0.8333, 0.1203], ["C", 0.5, 0.3333, 0.1203], ["C", 0.6667, 0.6667, 0.1203], ["C", 0.8333, 0.0, 0.1203], ["C", 0.6667, 0.1667, 0.1203], ["C", 0.8333, 0.5, 0.1203], ["C", 0.0, 0.8333, 0.1203], ["C", 0.0, 0.3333, 0.1203], ["Si", 0.1667, 0.6667, 0.1604], ["Si", 0.3333, 0.0, 0.1604], ["Si", 0.1667, 0.1667, 0.1604], ["Si", 0.3333, 0.5, 0.1604], ["Si", 0.5, 0.8333, 0.1604], ["Si", 0.5, 0.3333, 0.1604], ["Si", 0.6667, 0.6667, 0.1604], ["Si", 0.8333, 0.0, 0.1604], ["Si", 0.6667, 0.1667, 0.1604], ["Si", 0.8333, 0.5, 0.1604], ["Si", 0.0, 0.8333, 0.1604], ["Si", 0.0, 0.3333, 0.1604], ["C", 1.0, 0.5, 0.1736], ["C", 0.1667, 0.8333, 0.1736], ["C", 0.0, 0.0, 0.1736], ["C", 0.1667, 0.3333, 0.1736], ["C", 0.3333, 0.6667, 0.1736], ["C", 0.3333, 0.1667, 0.1736], ["C", 0.5, 0.5, 0.1736], ["C", 0.6667, 0.8333, 0.1736], ["C", 0.5, 1.0, 0.1736], ["C", 0.6667, 0.3333, 0.1736], ["C", 0.8333, 0.6667, 0.1736], ["C", 0.8333, 0.1667, 0.1736], ["Si", 1.0, 0.5, 0.2138], ["Si", 0.1667, 0.8333, 0.2138], ["Si", 0.0, 0.0, 0.2138], ["Si", 0.1667, 0.3333, 0.2138], ["Si", 0.3333, 0.6667, 0.2138], ["Si", 0.3333, 0.1667, 0.2138], ["Si", 0.5, 0.5, 0.2138], ["Si", 0.6667, 0.8333, 0.2138], ["Si", 0.5, 1.0, 0.2138], ["Si", 0.6667, 0.3333, 0.2138], ["Si", 0.8333, 0.6667, 0.2138], ["Si", 0.8333, 0.1667, 0.2138], ["C", 0.1667, 0.6667, 0.2272], ["C", 0.3333, 0.0, 0.2272], ["C", 0.1667, 0.1667, 0.2272], ["C", 0.3333, 0.5, 0.2272], ["C", 0.5, 0.8333, 0.2272], ["C", 0.5, 0.3333, 0.2272], ["C", 0.6667, 0.6667, 0.2272], ["C", 0.8333, 0.0, 0.2272], ["C", 0.6667, 0.1667, 0.2272], ["C", 0.8333, 0.5, 0.2272], ["C", 0.0, 0.8333, 0.2272], ["C", 0.0, 0.3333, 0.2272], ["H", 0.1667, 0.6667, 0.25], ["H", 0.3333, 0.0, 0.25], ["H", 0.1667, 0.1667, 0.25], ["H", 0.3333, 0.5, 0.25], ["H", 0.5, 0.8333, 0.25], ["H", 0.5, 0.3333, 0.25], ["H", 0.6667, 0.6667, 0.25], ["H", 0.8333, 0.0, 0.25], ["H", 0.6667, 0.1667, 0.25], ["H", 0.8333, 0.5, 0.25], ["H", 0.0, 0.8333, 0.25], ["H", 0.0, 0.3333, 0.25], ["O", 0.6988, 0.9849, 0.844], ["O", 0.5887, 0.0799, 0.6639], ["O", 0.5296, 0.8121, 0.6657], ["Si", 0.6427, 0.4509, 0.785], ["Ge", 0.8886, 0.8771, 0.7931], ["Si", 0.3694, 0.6144, 0.8694], ["O", 0.4209, 0.3453, 0.7218], ["O", 0.8763, 0.8482, 0.7129], ["Ge", 0.7758, 0.9222, 0.7292], ["O", 0.0212, 0.5258, 0.6178], ["O", 0.2002, 0.8084, 0.8648], ["O", 0.659, 0.3456, 0.762], ["Ge", 0.1346, 0.3131, 0.6538], ["Ge", 0.6311, 0.8134, 0.8294], ["O", 0.5859, 0.1037, 0.8729], ["O", 0.3405, 0.636, 0.9631], ["O", 0.4198, 0.9027, 0.7041], ["Si", 0.2498, 0.2447, 0.7307], ["O", 0.763, 0.7712, 0.8202], ["O", 0.3173, 0.1686, 0.965], ["O", 0.8652, 0.1176, 0.886], ["O", 0.998, 0.9444, 0.8645], ["O", 0.1453, 0.8357, 0.7112], ["O", 0.6697, 0.8446, 0.9629], ["Ge", 0.7029, 0.2028, 0.6387], ["O", 0.8353, 0.3307, 0.6603], ["O", 0.074, 0.6986, 0.9184], ["Ge", 0.1746, 0.184, 0.9493], ["Ge", 0.2962, 0.2911, 0.8884], ["Ge", 0.5439, 0.3204, 0.7021], ["O", 0.646, 0.2994, 0.6165], ["O", 0.0023, 0.9896, 0.6152], ["O", 0.6089, 0.5696, 0.7712], ["O", 0.8012, 0.5293, 0.8], ["O", 0.1627, 0.326, 0.9668], ["O", 0.7978, 0.1745, 0.9639], ["Ge", 0.1019, 0.0754, 0.8385], ["Ge", 0.4996, 0.8228, 0.6304], ["Ge", 0.4203, 0.3194, 0.6395], ["O", 0.308, 0.3609, 0.925], ["O", 0.6133, 0.1933, 0.9216], ["O", 0.0207, 0.0297, 0.9649], ["Ge", 0.3455, 0.1897, 0.7923], ["O", 0.723, 0.4609, 0.7052], ["Ge", 0.6685, 0.8237, 0.9262], ["O", 0.3162, 0.6708, 0.8974], ["O", 0.4142, 0.2183, 0.8884], ["O", 0.5017, 0.3455, 0.8047], ["O", 0.0115, 0.5296, 0.9649], ["O", 0.8418, 0.8678, 0.9146], ["O", 0.3428, 0.5664, 0.7633], ["O", 0.0316, 0.8924, 0.6632], ["O", 0.3415, 0.676, 0.6161], ["Si", 0.0067, 0.8542, 0.6303], ["O", 0.2163, 0.6363, 0.7151], ["O", 0.1749, 0.0971, 0.712], ["O", 0.5353, 0.7154, 0.8586], ["Ge", 0.8578, 0.4331, 0.6905], ["O", 0.6165, 0.9226, 0.9039], ["O", 0.979, 0.5987, 0.6752], ["O", 0.2564, 0.0893, 0.8223], ["O", 0.1588, 0.4787, 0.6643], ["O", 0.2446, 0.7619, 0.6632], ["Si", 0.6504, 0.1787, 0.9538], ["O", 0.9966, 0.1862, 0.6761], ["Ge", 0.5684, 0.1632, 0.7537], ["Si", 0.2334, 0.7467, 0.8361], ["Si", 0.4856, 0.1188, 0.8978], ["Ge", 0.0512, 0.9208, 0.7], ["O", 0.8097, 0.1582, 0.6169], ["O", 0.3677, 0.4662, 0.8747], ["O", 0.3376, 0.1702, 0.6167], ["O", 0.5294, 0.7866, 0.7964], ["O", 0.9133, 0.3528, 0.7163], ["Si", 0.5652, 0.9518, 0.6857], ["Si", 0.0271, 0.6795, 0.9517], ["O", 0.5385, 0.6441, 0.9194], ["O", 0.6503, 0.8248, 0.6152], ["O", 0.5426, 0.1674, 0.7177], ["O", 0.1234, 0.1272, 0.9123], ["O", 0.1394, 0.3086, 0.6169], ["Ge", 0.103, 0.5937, 0.6507], ["O", 0.1685, 0.336, 0.7244], ["O", 0.4965, 0.4768, 0.6181], ["O", 0.1648, 0.2273, 0.8604], ["O", 0.9194, 0.1028, 0.7371], ["O", 0.5157, 0.0286, 0.9664], ["O", 0.4087, 0.0805, 0.7763], ["O", 0.2704, 0.6193, 0.8436], ["O", 0.5288, 0.3009, 0.6652], ["Ge", 0.2252, 0.6276, 0.7516], ["O", 0.4984, 0.4878, 0.9671], ["O", 0.2501, 0.2165, 0.7654], ["O", 0.1421, 0.8398, 0.6163], ["O", 0.9968, 0.8075, 0.7808], ["O", 0.8783, 0.6756, 0.9635], ["Ge", 0.9538, 0.0178, 0.8937], ["O", 0.6643, 0.3236, 0.968], ["Si", 0.2524, 0.7841, 0.6979], ["Ge", 0.4466, 0.9103, 0.7872], ["Ge", 0.9873, 0.2395, 0.7117], ["O", 0.5004, 0.9778, 0.6152], ["O", 0.3571, 0.9633, 0.9099], ["Ge", 0.536, 0.6796, 0.7636], ["O", 0.0864, 0.6724, 0.8186], ["O", 0.2922, 0.313, 0.6632], ["O", 0.1631, 0.8211, 0.9664], ["O", 0.3748, 0.8857, 0.8214], ["O", 0.6108, 0.0377, 0.7691], ["O", 0.7105, 0.0036, 0.7036], ["O", 0.8627, 0.7055, 0.6181], ["Ge", 0.2388, 0.7849, 0.8995], ["Ge", 0.4036, 0.5339, 0.9436], ["O", 0.0456, 0.5573, 0.7648], ["Si", 0.691, 0.0335, 0.8768], ["Ge", 0.9814, 0.6385, 0.7888], ["O", 0.7731, 0.8729, 0.7673], ["O", 0.3082, 0.8072, 0.764], ["O", 0.5863, 0.7688, 0.7315], ["O", 0.9914, 0.0492, 0.8091]]}, "definitions": "The barrier for holes is the channel's valence edge less the insulator's, and that for electrons is the insulator's conduction edge less the channel's. By our own rule, the glass's valence edge passes over one filled level for every 20 anions, which in oxides usually puts it 0.2 to 0.7 eV under the highest, and with nitrogen can put it further. Its conduction edge passes over up to as many empty levels that are spread over fewer than ten atoms.", "run_times": ["r²SCAN and HSE06 on the channel's crystal (8 atoms): 8 s on 16 vCPUs (Intel Xeon).", "melt, quench and vibrations of the glass with PET-MAD, 6 runs (111 atoms): 1,515 to 1,641 s each on 4 vCPUs (AMD EPYC).", "r²SCAN relaxation of the glass in the DFT code, 6 runs (111 atoms): 100 to 684 s each on 16 vCPUs (AMD EPYC).", "levels of the glass in the DFT code, once with HSE06 and twice with dielectric-dependent PBE0, 6 runs (111 atoms): 326 to 715 s each on 16 vCPUs (AMD EPYC, Intel Xeon).", "melt and quench of the insulator on the channel with PET-MAD, 10 runs (288 atoms): 1,111 to 2,542 s each on 16 vCPUs (AMD EPYC).", "r²SCAN relaxation of the stack in the DFT code, 10 runs (384 atoms): 179 to 761 s each on 16 vCPUs (AMD EPYC, Intel Xeon)."]}